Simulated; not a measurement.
{"property": "capture of carriers at a defect's level", "host": "α-quartz SiO₂", "formula": "SiO2", "space_group": "P3_221", "defect": "a vacancy of O", "symbol": "v_O", "level": "(0/-1)", "series": ["Capture at the levels of v_O in α-quartz SiO₂", "Capture at the (0/-1) level of v_O in α-quartz SiO₂, alone and with a neighbouring defect", "Capture at the (0/-1) level of defects on a site of O in α-quartz SiO₂", "Capture at the (0/-1) level of a vacancy on an anion's site, in several hosts"], "method": "Every value is calculated by DFT, and not measured, in our plane-wave PAW DFT code. Each is under its method's name: the screened hybrid HSE06; DD-r²SCAN, which is r²SCAN with a share of 1/ε∞ = 0.417 of unscreened exact exchange; the middle-range hybrid HISS; or plain r²SCAN, whose gap is too narrow. The cell has 144 sites, on r²SCAN's lattice, with one mean-value k-point and smooth cutoffs centred on 510 eV (HSE06 and HISS) and 540 eV (DD-r²SCAN and r²SCAN). Each charge's start came from a search of many sites, shapes and spins in r²SCAN and HSE06, on an earlier build. HSE06 relaxed those starts. To find two states that a downhill path joins, one charge's structure is then given the other charge and relaxed. Each method relaxed both states at those spins, and followed each along the line through the minima, with closed shells kept unpolarised. Lower electronic states were searched for at both minima's structures, and not at the other points. The points take a looser SCF tolerance than the default, which moved a test's energy by under 0.2 meV. Where the carrier leaves its orbital on the defect, the difference of the two curves is extended as a straight line. Levels have Kumagai and Oba's correction (Phys. Rev. B 89, 195205), and count from that method's own band edges. The ions beyond the cell are added, as a second vibration that a point charge displaces, to the relaxation energies, Huang–Rhys factors, light, barriers and cross-sections. Cross-sections follow Alkauskas, Yan and Van de Walle (Phys. Rev. B 90, 075202), on each method's anharmonic curves. All take HSE06's electron–phonon coupling with the bands within 26 meV of the edge, uncorrected for the cell's charge, and a point charge's Sommerfeld factor at HSE06's harmonic mean mass. That analysis is by our own code. There is no spin–orbit coupling, dispersion term, vibrational entropy or narrowing of the gap by vibrations.", "lab_check": {"result": "This kind missed most of the marks that were set before it was compared with measurements. Only its levels passed. The figures are HSE06's, mostly for Si, Ge and GaN, and no gate oxide or silicon nitride was checked.", "levels": "Passed in HSE06 and DD-r²SCAN, and missed in the other two. 55 of 57 were found, and missed by 0.13 eV on average (10% of the gap), and by up to 0.67. DD-r²SCAN's missed by 0.13, HISS's by 0.18 and r²SCAN's by 0.28. Differences within a host missed by 0.14 eV, which is 90% of their mean size, though those over 0.2 eV had the right sign in 93% of pairs. The only three in oxides (Ga₂O₃ and ZnO) were all about 0.4 eV too shallow (34 to 71% of their depth). HSE06's gaps of GaN and AlN are 8% too narrow, and the other hybrids' 5 to 16% too wide. Oxides' gaps may be further off.", "relaxation_energies": "Missed. 20 were too large by 0.17 eV on average (53% of the measured mean), as an offset and not a factor, and the other hybrids' were larger still. In GaN about 0.07 eV of that comes from how the measured ones are defined. Changes within a host were good to 28%, and those over 0.1 eV had the right sign in 96% of pairs. Ten phonon energies were 37% too low, largely as they leave out the ions beyond the cell.", "light": "Missed. All 16 energies were too low, by 0.45 eV on average (17%; DD-r²SCAN's missed by 12% and HISS's by 11%) and by up to 1.3 in ZnO, though changes over 0.2 eV within a host all had the right sign. Ten widths in GaN were within 11% on average, but their order was unreliable.", "cross_sections": "Missed badly. 30 of 44 got a value. The 16 that release under three times their relaxation energy were off by a median factor of 10, and by up to 10⁵. The other 14 were off by a median factor of about 6,000, and by up to 10¹⁰ or more, nearly all too low, as were all 7 at attractive centres.", "barriers": "Missed. The cross-sections' own had a value for only 11, which missed by 0.02 eV on average, or as much as their size. Of the 16 classical barriers on the curves, 8 were under 0.1 eV, and the rest were 0.12 to 2.3 eV. So a high barrier or a small cross-section here doesn't show that the real capture is slow."}, "known_error": "A random sample, of 69 levels of 25 defects, was repeated in HSE06 in a cell about twice as large, at one k-point. In gaps over 2 eV the levels moved by 0.3% of the gap on average, the relaxation energies by 1.5% of their mean and the barriers by 5% of theirs. In narrower gaps those were 1.3%, 7% and 27%, the last mostly in a few cases. Cross-sections typically moved under twofold, but at worst by over 10⁵ (in Ge). By the later, fuller set of those repeats, about one in nine distances between the minima, and one in seven Huang–Rhys factors, moved by 10% or more. Searching 26 crossings in all coordinates changed their barriers by about 20% of their mean, and lowered 5 by over 0.1 eV. In a small cell, VASP's HSE06 repeated 172 sums of the two relaxation energies to 0.3% of their mean in the wider gaps, and to 0.5% in the narrower. In one more it ended in another electronic state, and was 55% higher. A barrier that rests on an extended curve is rough. Searching 61 defects again, with three times the random moves, found a lower state at 7 of their 183 stable charges (4%).", "definitions": "Q is the mass-weighted distance along the straight line from the higher charge's minimum (x = 0) to the lower's (x = 1). A charge's relaxation energy is its energy at the other's structure above its own minimum. Its phonon energy is from the cell's curvature along Q about that minimum, and its Huang–Rhys factor counts the phonons in its relaxation. A barrier on the curves is the least classical energy at which the two states meet, with the carrier at its band's edge. Tunnelling or a crossing off the line can make a real activation energy far lower, and a repulsive centre's field adds to it. Marcus's is (released − λ)²/4λ, for the mean relaxation energy λ, where the two are within twofold. A capture is inverted if it releases more than the final charge's relaxation energy. Light's energies are vertical ones, between the level and that band's edge. They're given where they lie in the gap and both charges keep the carrier on the defect, and don't show that it glows. A width is at half height, for a Gaussian. It takes one vibration along the line for all those in the cell, and so is narrower than they would give wherever soft and stiff ones both take part. A cross-section is for direct capture by many phonons alone, into one final structure, and is the coefficient over √(3kT/m), with the density-of-states mass. It leaves out capture through excited or hydrogen-like states, other vibrations, Auger capture and light, so a real one can be far larger. The carrier is taken to be in its band, though many oxides trap holes by themselves. A host's atom between the sites, with an empty site beside it, has sometimes just swung aside by about 1 Å, with its bonds whole. A small v is a vacancy.", "notes_with_values_in_HSE06_unless_they_name_another_method": ["Some of these results are doubtful; see the notes after them."], "band_gap_eV": {"HSE06": 7.82, "DD-r²SCAN": 10.58, "HISS": 8.97, "r²SCAN": 6.61}, "level_above_valence_band_eV": {"HSE06": 7.75, "DD-r²SCAN": 9.59, "HISS": 8.64, "r²SCAN": 6.78}, "distance_between_the_minima_u½Å": {"HSE06": 4.39, "DD-r²SCAN": 4.57, "HISS": 4.47, "r²SCAN": 4.39}, "longest_move_of_an_atom_Å": {"HSE06": 0.5, "DD-r²SCAN": 0.51, "HISS": 0.49, "r²SCAN": 0.51}, "part_of_each_relaxation_energy_from_ions_beyond_the_cell_eV": 0.33, "states": [{"charge": 0, "net_spin_μB": 0, "structure_in_HSE06": "A 2-fold site of O is empty. Of the host's other atoms, these have drawn together: Si–Si from 3.06 to 2.42 Å.", "relaxation_energy_eV": {"HSE06": 1.93, "DD-r²SCAN": 2.03, "HISS": 2.0, "r²SCAN": 1.89}, "phonon_energy_meV": {"HSE06": 27, "DD-r²SCAN": 27, "HISS": 27, "r²SCAN": 27}, "Huang_Rhys_factor": {"HSE06": 62.0, "DD-r²SCAN": 66.0, "HISS": 64.0, "r²SCAN": 61.0}}, {"charge": -1, "net_spin_μB": 1, "structure_in_HSE06": "A 2-fold site of O is empty. Of the host's other atoms, these have drawn together: Si–Si from 3.06 to 2.44 Å.", "relaxation_is_a_rough_one_from_an_extended_curve_in": "HSE06, DD-r²SCAN, HISS and r²SCAN", "relaxation_energy_eV": {"HSE06": 1.91, "DD-r²SCAN": 1.98, "HISS": 1.87, "r²SCAN": 1.72}, "phonon_energy_meV": {"HSE06": 29, "DD-r²SCAN": 29, "HISS": 29, "r²SCAN": 28}, "Huang_Rhys_factor": {"HSE06": 58.0, "DD-r²SCAN": 60.0, "HISS": 56.0, "r²SCAN": 52.0}}], "electron_capture": {"reaction": "v_O(0) + e⁻ → v_O(-1)", "centre": "neutral", "energy_released_eV": {"HSE06": 0.08, "DD-r²SCAN": 0.99, "HISS": 0.34, "r²SCAN": -0.17}, "barrier_rests_on_an_extended_curve_in": "HSE06, DD-r²SCAN and r²SCAN", "Marcus's_barrier_eV": {"HSE06": 0.44, "DD-r²SCAN": 0.13, "HISS": 0.33, "r²SCAN": 0.54}, "absorbed_light_that_frees_the_carrier_eV": {"HSE06": 2.0, "DD-r²SCAN": 3.02, "HISS": 2.34, "r²SCAN": 1.72}, "direct_multiphonon_cross_section_at_300_K_cm²": {"HSE06": 7.4e-23, "DD-r²SCAN": 1.9e-17, "HISS": 4.8e-21, "r²SCAN": 1.2e-24}, "its_range_among_the_hybrids_in_decades": 5.4, "in_HSE06": {"coupling_eV_per_u½Å": 0.0098, "coupling_taken_at": "v_O(-1)", "Sommerfeld_factor_at_300_K": 1.0, "coefficient_at_300_K_cm³_per_s": 1.2e-15, "cross_section_cm²": {"150 K": "under 1e-24", "450 K": 6.8e-21}, "its_activation_energy_near_300_K_eV": 0.34}}, "hole_capture": {"reaction": "v_O(-1) + h⁺ → v_O(0)", "centre": "attractive", "energy_released_eV": {"HSE06": 7.75, "DD-r²SCAN": 9.59, "HISS": 8.64, "r²SCAN": 6.78}, "barrier_on_the_curves_eV": {"HSE06": "over 2.5", "DD-r²SCAN": "over 2.5", "HISS": "over 2.5", "r²SCAN": "over 2.5"}, "Marcus's_barrier_eV": {"HSE06": "over 2.5", "DD-r²SCAN": "over 2.5", "HISS": "over 2.5", "r²SCAN": "over 2.5"}, "emitted_light_eV": {"HSE06": 5.82, "DD-r²SCAN": 7.56, "HISS": 6.64, "r²SCAN": 4.89}, "its_width_at_0_K_eV": {"HSE06": 0.67, "DD-r²SCAN": 0.67, "HISS": 0.67, "r²SCAN": 0.66}, "doubts_on_the_cross_section": "In HSE06 the capture releases over three times its relaxation energy, where one vibration gives far too little, and other routes usually take over. The coupling along the line is very weak, as it is where symmetry forbids it, so other vibrations, or a band just past the edge, may carry the capture. An attractive centre often captures much faster through its hydrogen-like states.", "direct_multiphonon_cross_section_at_300_K_cm²": {"HSE06": "under 1e-24", "DD-r²SCAN": "under 1e-24", "HISS": "under 1e-24", "r²SCAN": "under 1e-24"}, "in_HSE06": {"coupling_eV_per_u½Å": 0.004, "coupling_taken_at": "v_O(-1)", "Sommerfeld_factor_at_300_K": 63.0}}, "agreement_between_methods": {"the_level_lies": {"in the gap's upper half": "HSE06, DD-r²SCAN and HISS", "outside the gap": "r²SCAN"}, "the_lower_barrier_on_the_curves_is": {"the electron's": "HSE06, DD-r²SCAN, HISS and r²SCAN"}, "the_electron's_capture_is": {"not inverted": "HSE06, DD-r²SCAN, HISS and r²SCAN"}, "the_hole's_capture_is": {"inverted": "HSE06, DD-r²SCAN, HISS and r²SCAN"}, "range_of_λ_among_the_hybrids_as_percent_of_its_mean": 5}, "atoms_in_HSE06": {"orbital_that_takes_the_carrier": "By Löwdin's projections at x = 0.6 and one k-point, which can make like atoms differ, it has 39% on Si1 (mostly p), 31% on Si2 (mostly p), 8% on O4 (mostly p) and 7% on O2 (mostly p), and 2% on the half of the atoms that is furthest from the defect.", "bonds_and_near_distances_that_change_most_Å_from_0_to_-1": ["O2–Si1 1.632 → 1.703", "Si2–O4 1.628 → 1.695", "O1–Si1 1.616 → 1.669", "Si1–O5 1.627 → 1.680", "Si2–O3 1.634 → 1.673", "Si2–O6 1.625 → 1.664"], "shortest_distances_between_a_vacancy's_neighbours_Å": ["Si–Si 2.42 → 2.44 (3.06 in the perfect crystal)"], "columns": "atom | place at x = 0, in Å from the defect's middle | move to x = 1, in Å | moments at x = 0 and 1, in μB | Bader charges likewise", "nearest_atoms": ["Si1 | -0.66 -0.37 0.97 | 0.14 -0.01 0.08 | 0.00 0.37 | 2.54 2.19", "Si2 | 0.46 1.23 -0.46 | -0.17 0.02 -0.12 | 0.00 0.28 | 2.52 2.16", "O1 | -1.53 -1.49 0.19 | 0.07 -0.02 0.06 | 0.00 0.02 | -1.68 -1.69", "O2 | 0.21 -1.14 2.12 | -0.36 -0.12 0.34 | 0.00 0.08 | -1.68 -1.69", "O3 | 1.87 0.95 -1.23 | -0.07 0.05 -0.01 | 0.00 0.01 | -1.68 -1.68", "O4 | -0.55 1.72 -1.65 | 0.07 0.33 -0.22 | 0.00 0.08 | -1.68 -1.69", "O5 | -1.73 0.58 1.74 | 0.04 0.04 -0.03 | 0.00 0.02 | -1.67 -1.68", "O6 | 0.64 2.48 0.56 | -0.10 0.03 -0.08 | 0.00 0.01 | -1.68 -1.69", "O7 | -0.53 -2.96 4.00 | 0.05 -0.25 0.19 | 0.00 0.01 | -1.68 -1.68"]}, "curves_in_HSE06": {"columns": "x | Q in u½Å | the cell's energy in eV above its own minimum, of v_O(0) | of v_O(-1). Brackets mark a point that the curve leaves out, as one charge's electrons are changing their state there or before it, and a dash one that wasn't obtained.", "points": ["-1.16 | -5.11 | 2.604 | (3.219)", "-0.87 | -3.82 | 1.412 | (2.050)", "-0.59 | -2.57 | 0.615 | (1.272)", "-0.29 | -1.29 | 0.149 | (0.821)", "0.00 | 0.00 | 0.000 | (0.671)", "0.20 | 0.88 | 0.065 | (0.667)", "0.40 | 1.76 | 0.258 | (0.527)", "0.60 | 2.63 | 0.575 | 0.272", "0.80 | 3.51 | 1.019 | 0.073", "1.00 | 4.39 | 1.594 | 0.000", "1.28 | 5.62 | 2.624 | 0.157", "1.54 | 6.78 | 3.837 | 0.608", "1.82 | 7.99 | 5.351 | 1.401", "2.11 | 9.27 | 7.215 | 2.595"]}, "host_crystal": {"primitive_cell_Å": ["4.9192 0.0000 0.0000", "-2.4596 4.2602 0.0000", "0.0000 0.0000 5.4160"], "supercell_matrix": [[-2, 1, 0], [-2, -3, 0], [2, 1, 2]], "nearest_image_Å": 13, "means_over_directions_in_r²SCAN": {"optical_permittivity": 2.4, "static_permittivity": 4.5, "mean_longitudinal_optical_phonon_meV": 124}, "masses_of_one_band_and_valley_in_HSE06": {"electron": {"density_of_states": 0.49, "harmonic_mean": 0.49}, "hole": {"density_of_states": 4.2, "harmonic_mean": 3.0}}}, "notes_on_the_results": {"notes_with_values_in_HSE06_unless_they_name_another_method": ["The search for starts, in HSE06 or r²SCAN, met a state a little under its own lowest v_O(-1), at this charge or another, in which the host had rearranged further or another defect had formed. That state wasn't taken as a start.", "In r²SCAN the level lies outside the gap, so one of the two charges would give up its carrier to a band.", "A level that involves a strongly relaxed state can depend on the cell. "]}, "run_times": ["HSE06 relaxation and search for lower electronic states in our DFT code, 3 runs (143 atoms): 22 to 24 s each on one H200.", "HSE06 in our DFT code: both charges' relaxations, the points of both curves, and the searches for lower electronic states (143 atoms): 113 s on one H200.", "HSE06 relaxation of the perfect supercell, and band edges in the primitive cell, in our DFT code (144 atoms): 15 s on one H200.", "HSE06 electron–phonon couplings with the band edges in our DFT code (143 atoms): 81 s on one H200.", "DD-r²SCAN in our DFT code: both charges' relaxations, the points of both curves, and the searches for lower electronic states (143 atoms): 181 s on one H200.", "DD-r²SCAN relaxation of the perfect supercell, and band edges in the primitive cell, in our DFT code (144 atoms): 14 s on one H200.", "HISS in our DFT code: both charges' relaxations, the points of both curves, and the searches for lower electronic states (143 atoms): 190 s on one H200.", "HISS relaxation of the perfect supercell, and band edges in the primitive cell, in our DFT code (144 atoms): 24 s on one H200.", "r²SCAN in our DFT code: both charges' relaxations, the points of both curves, and the searches for lower electronic states (143 atoms): 304 s on 32 vCPUs (AMD EPYC).", "r²SCAN relaxation of the perfect supercell, and band edges in the primitive cell, in our DFT code (144 atoms): 10 s on 32 vCPUs (AMD EPYC)."]}